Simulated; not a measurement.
{"formula": "Ti4CoRh3", "space_group": "P4/mmm", "property": "electric field gradients and quadrupole couplings", "method": {"name": "r²SCAN", "program": "dft", "known_error": "In our tests on 74 crystals, none a known magnet or with a U, 83 quadrupole couplings lay typically 10% from the measured ones, but small ones can be far off, and in four salts with nearly degenerate d orbitals Fe's Mössbauer splittings were mostly 1.6 to 3 times too large."}, "notes": ["The gradients are for atoms at rest. Vzz is the tensor's principal value of largest size. A coupling is the size of eQVzz/h, for the isotope's tabulated quadrupole moment Q (Stone, IAEA, INDC(NDS)-0833, 2021). A site's number counts its element's sites in the structure's order.", "The gradients are those of the magnetic state, whose order, uneven filling of the orbitals or slight distortion can give a site a gradient or an asymmetry that the structure's symmetry forbids. Where it makes a site's atoms differ, the largest is given. An NQR line leaves out the hyperfine field of that order, which would split it.", "The remaining notes are on the crystal's structure and ground state.", "r²SCAN puts the magnetic metals Cr, Fe and Co too low in energy beside many of their compounds, so one that has been made can seem unstable, most of all where that element is among its competing phases.", "r²SCAN can give a metal moments that are too large, or that the real one lacks, and can choose the wrong order."], "structure": {"cell": {"a": 2.976, "c": 12.991}, "sites": [["Ti", "2g", 0, 0, 0.1153], ["Ti", "2g", 0, 0, 0.371], ["Co", "1c", 0.5, 0.5, 0], ["Rh", "1d", 0.5, 0.5, 0.5], ["Rh", "2h", 0.5, 0.5, 0.2403]], "relaxed_in": "r²SCAN", "starting_structure": "a calculated one from the Alexandria database"}, "values": {"sites": {"Ti1": {"Vzz_1e21_V_per_m2": -0.3, "asymmetry": 0.0, "isotope": "49Ti", "quadrupole_coupling_size_MHz": 1.81, "highest_NQR_line_MHz": 0.387}, "Ti2": {"Vzz_1e21_V_per_m2": -0.52, "asymmetry": 0.0, "isotope": "49Ti", "quadrupole_coupling_size_MHz": 3.11, "highest_NQR_line_MHz": 0.667}, "Co": {"Vzz_1e21_V_per_m2": 2.13, "asymmetry": 0.0, "Vzz_axis": "along c", "isotope": "59Co", "quadrupole_coupling_size_MHz": 21.6, "highest_NQR_line_MHz": 4.63}, "Rh1": {"Vzz_1e21_V_per_m2": 2.51, "asymmetry": 0.0}, "Rh2": {"Vzz_1e21_V_per_m2": 0.14, "asymmetry": 0.0}}}, "ground_state": {"method": "r²SCAN", "program": "dft", "energy_above_hull_meV_per_atom": 16, "magnetic_order": "ferromagnetic"}, "notes_on_the_results": {"notes": ["By Löwdin's projections, Co's d orbitals hold 7.77 electrons, and dxy + dx²−y² − (dxz + dyz)/2 − dz² is −0.03, with z along the axis of Vzz. These counts move charge from anions to cations, so they compare only between sites with like neighbours, and to about 0.03 electron. A positive imbalance makes Vzz more positive, but uneven p orbitals, which aren't counted, often outweigh it.", "At Ti1, Ti2, Rh1 and Rh2, a coarser mesh of k-points may change the gradient by up to a quarter, or by 0.04 × 10²¹ V/m² where it is small."]}, "run_times": {"this_property": ["r²SCAN single point with electric field gradients, 2 runs (8 atoms, spin-polarised): 59 s (1,734 k-points) and 84 s (3,528 k-points) on 16 vCPUs (AMD EPYC).", "r²SCAN single point (8 atoms, 1,024 k-points, spin-polarised): 2.3 min on 4 vCPUs (AMD EPYC).", "Together these used 47 vCPU-minutes."]}}